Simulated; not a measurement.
{"formula": "GdCrO3", "space_group": "Pnma", "property": "lattice thermal conductivity", "of": {"temperature_K": 600}, "method": {"name": "the phonons' Boltzmann equation with three-phonon, four-phonon and isotope scattering but none by spins, and wave-like tunnelling between branches, on forces from r²SCAN+U", "program": "The DFT code, phono3py 4.13 and FourPhonon 1.3, with our own scripts for the force constants", "known_error": "In our test of r²SCAN near 300 K on 44 crystals that are bonded in three dimensions, it lay typically 13% above single crystals' measured values and 50% above polycrystals', and one in ten was off by a factor of 2. None of those was a metal or a magnet, or held hydrogen."}, "notes": ["The conductivity is a mean over directions, for the perfect lattice as it is at 0 K, whether or not that survives to this temperature.", "The force constants were fitted to the forces in 70 randomly displaced supercells, with Born charges found by perturbation theory with PBEsol+U, on the crystal as relaxed in that, with a U of 2.8 eV on Cr.", "The strongest bonds set the cubic forces' share, which says little of a loosely held atom.", "The carriers' medians are weighted by the heat that each mode carries, and that of the free path needn't be the product of the other two. These medians follow whichever modes still carry the heat, so more scattering can raise them.", "Branches are counted from the lowest at each wavevector.", "The phonons' mesh has 315 wavevectors, and a listed mode's share of the heat is that of all its equivalent wavevectors together. The modes nearest Γ also stand for the longer waves that the mesh misses, so their shares, and those of the lowest frequencies, depend on the mesh.", "Tunnelling between branches is in the conductivity, and is left out of the shares of the heat and of the medians.", "The heat capacity and the diffusivity too are the vibrations' alone.", "Wavevectors q are in the reciprocal axes of the conventional cell.", "The remaining notes are on the crystal's structure and ground state.", "In our tests on oxides, the gap in r²SCAN with a U missed measured ones by 0.5 eV on average, and was about as often too wide as too narrow.", "r²SCAN+U can choose the wrong magnetic order, or give one to a crystal that really has none."], "caution": "The crystal's structure or ground state is in some doubt; see the notes after the results.", "structure": {"cell": {"a": 5.536, "b": 7.611, "c": 5.311}, "sites": [["Gd", "4c", 0.0607, 0.25, 0.4848], ["Cr", "4a", 0, 0, 0], ["O", "4c", 0.4705, 0.25, 0.597], ["O", "8d", 0.2019, 0.5503, 0.6986]], "relaxed_in": "r²SCAN+U (U = 1 eV on Cr)", "starting_structure": "a measured one from the Crystallography Open Database"}, "values": {"conductivity_W_per_m_K": 4.5, "conductivity_by_axis_W_per_m_K": {"a": 4.4, "b": 4.5, "c": 4.7}, "isotopically_pure_conductivity_W_per_m_K": 4.5, "conductivity_in_100_nm_grains_W_per_m_K": 3.2, "conductivity_by_axis_within_one_100_nm_grain_W_per_m_K": {"a": 3.2, "b": 3.2, "c": 3.1}, "frequency_below_which_heat_is_carried_in_100_nm_grains_cm-1": {"50%": 71, "90%": 296}, "percent_of_heat_by_the_lowest_three_branches_in_100_nm_grains": 69, "lattice_thermal_diffusivity_mm2_per_s": 1.3, "isochoric_heat_capacity_MJ_per_m3_K": 3.44, "heat_carriers": {"median_free_path_nm": 43, "median_speed_km_per_s": 3.1, "median_lifetime_ps": 11, "percent_of_heat_capacity_that_carries_half_the_heat": 0.41}, "frequency_below_which_heat_is_carried_cm-1": {"50%": 64, "90%": 253}, "percent_of_heat_by_frequency_cm-1": {"0 to 50": 33, "50 to 100": 48, "100 to 150": 5, "150 to 200": 1, "200 to 250": 4, "250 to 300": 4, "300 to 350": 2, "over 350": 4}, "percent_of_heat_by_branch": {"1": 25, "2": 25, "3": 29, "4": 2, "5": 1, "6": 1, "7 to 60": 17}, "modes_that_carry_the_most_heat": [{"branch": 3, "at": "q = (0, 0, 1/9)", "equivalent_wavevectors": 2, "frequency_cm-1": 45, "speed_km_per_s": 6.1, "lifetime_ps": 44, "percent_of_heat": 7.1}, {"branch": 3, "at": "q = (1/7, 0, 0)", "equivalent_wavevectors": 2, "frequency_cm-1": 52, "speed_km_per_s": 5.5, "lifetime_ps": 21, "percent_of_heat": 3.7}, {"branch": 3, "at": "q = (0, 1/5, 0)", "equivalent_wavevectors": 2, "frequency_cm-1": 57, "speed_km_per_s": 6.0, "lifetime_ps": 16, "percent_of_heat": 3.5}, {"branch": 3, "at": "q = (0, 1/5, 1/9)", "equivalent_wavevectors": 4, "frequency_cm-1": 70, "speed_km_per_s": 5.5, "lifetime_ps": 12, "percent_of_heat": 3.4}, {"branch": 3, "at": "q = (1/7, 0, 1/9)", "equivalent_wavevectors": 4, "frequency_cm-1": 72, "speed_km_per_s": 5.7, "lifetime_ps": 11, "percent_of_heat": 3.3}, {"branch": 3, "at": "q = (1/7, 1/5, 0)", "equivalent_wavevectors": 4, "frequency_cm-1": 77, "speed_km_per_s": 5.3, "lifetime_ps": 11, "percent_of_heat": 3.0}, {"branch": 3, "at": "q = (1/7, 1/5, 1/9)", "equivalent_wavevectors": 8, "frequency_cm-1": 88, "speed_km_per_s": 4.8, "lifetime_ps": 7.2, "percent_of_heat": 2.8}, {"branch": 1, "at": "q = (1/7, 0, 1/9)", "equivalent_wavevectors": 4, "frequency_cm-1": 34, "speed_km_per_s": 2.9, "lifetime_ps": 32, "percent_of_heat": 2.5}], "heat_capacity_weighted_anharmonic_linewidth_percent_of_frequency": 3.2, "cubic_forces_at_classical_thermal_displacements_percent_of_harmonic": 19, "four_phonon_percent_of_heat_carrying_phonons_scattering": 11, "tunnelling_percent_of_conductivity": 11}, "ground_state": {"method": "r²SCAN+U", "program": "dft", "energy_above_hull_meV_per_atom": 0, "magnetic_order": "antiferromagnetic", "kind_of_order_is_decided_in_this_method": false}, "notes_on_the_results": {"notes": ["The forces are those of the antiferromagnetic state that was calculated, at 0 K. Its spins then have less symmetry than the crystal, so the fit averages the force constants over their domains, and misses the harmonic forces by 0.3%. Heat that the spins carry is left out, and so is their scattering of phonons. That scattering would lower the lattice's part, above all where the spins are disordered. In our test at 300 K, MnF₂, MnO and MnTe, and NiO and Fe₂O₃ with a U, came out at 0.7 to 1.4 times their measured conductivities, but Cr₂O₃ at 3.4 times.", "The conductivity would be 12% higher without four-phonon scattering, and unchanged in the relaxation-time approximation.", "Our own correction for the longest sound waves, which phono3py's mesh samples poorly, gives 17% of the conductivity.", "The grains' walls are taken to scatter every phonon. The conductivity in grains includes 0.49 W/(m K) of tunnelling, which was calculated again with the walls' scattering added to the modes' widths. The values by axis within one grain include tunnelling.", "Tunnelling isn't calculated again for the mean values without four-phonon scattering and with one isotope of each element, but is held at 0.49 W/(m K).", "By the fitted force constants, the lowest optical mode at Γ is 91 cm⁻¹, moving the atoms mostly along b, with 90% of its kinetic energy on Gd; and the lowest mode of the waves that double the cell, at q = (0, 1/2, 0), is 72 cm⁻¹, moving the atoms mostly along c, with 73% of its kinetic energy on Gd, 13% on O and 13% on Cr. A mode can be low because its atoms are heavy, so these shares needn't show which atom is held most loosely.", "A separate calculation of its harmonic spectrum, by frozen waves, found no imaginary mode at its own wavevectors.", "The remaining notes are on the crystal's structure and ground state.", "The magnetic order is undecided, since the lowest states are too close to rank with confidence."]}, "run_times": {"this_property": ["Drawing of randomly displaced supercells: 2 s on 4 vCPUs (AMD EPYC).", "r²SCAN+U single point, 74 runs (spin-polarised): from 19 s (60 atoms, 6 k-points) to 75 s (100 atoms, 6 k-points) on 16 vCPUs (AMD EPYC), summing to 50 min.", "PBEsol+U single point (20 atoms, 36 k-points, spin-polarised): 27 s on 4 vCPUs (AMD EPYC).", "PBEsol+U single point (20 atoms, 200 k-points, spin-polarised): 37 s on 16 vCPUs (AMD EPYC).", "PBEsol+U relaxation (20 atoms, 36 k-points, spin-polarised, 6 steps): 21 s on 16 vCPUs (AMD EPYC).", "PBEsol+U single point with band energies, 4 runs (20 atoms, 200 k-points, spin-polarised): from 33 s (bands at 15 k-points) to 45 s (bands at 62 k-points) on 16 vCPUs (AMD EPYC), summing to 2.7 min.", "PBEsol+U DFPT permittivity and Born charges with their ground state (20 atoms, 72 k-points, further k-points of its own for the field's response, spin-polarised): 67 s on 16 vCPUs (AMD EPYC).", "phono3py and FourPhonon, phonon Boltzmann transport with three-phonon scattering and randomly sampled four-phonon processes, after a fit of force constants to given forces (20 atoms, 315 three-phonon q-points): 4.9 min on 16 vCPUs (AMD EPYC).", "Together these used 16 vCPU-hours."]}}